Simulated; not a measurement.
{"formula": "Fe2HfGe", "space_group": "Fm-3m", "property": "effective masses", "method": {"name": "r²SCAN without spin–orbit coupling or phonons, as the bare bands' conductivity masses, averaged over each edge's carriers at 300 K", "program": "The DFT code and BoltzTraP2 26.3.1", "known_error": "We have no test on magnets, whose masses depend strongly on the functional."}, "notes": ["The distance to the next band is the least at one k-point, among the states within 0.1 eV of the edge.", "Spin–orbit coupling splits a degenerate valence top, and in our tests on nine cubic crystals made the holes' density-of-states mass 1.8 times lighter.", "The moments are held in their order, which a real crystal may have lost at 300 K. Another order, even of nearly the same energy, can halve or double a heavy mass.", "Coordinates of k are in the reciprocal axes of the conventional cell.", "The remaining notes are on the crystal's structure and ground state.", "r²SCAN puts the magnetic metals Cr, Fe and Co too low in energy beside many of their compounds, so one that has been made can seem unstable, most of all where that element is among its competing phases.", "In an intermetallic compound, boride, carbide or silicide of a transition metal, the gap in r²SCAN can be too wide as well as too narrow.", "r²SCAN can choose the wrong magnetic order, or give one to a crystal that really has none."], "caution": "Some of these results are doubtful; see the notes after them.", "structure": {"cell": {"a": 5.938}, "sites": [["Fe", "8c", 0.25, 0.25, 0.25], ["Hf", "4a", 0, 0, 0], ["Ge", "4b", 0.5, 0.5, 0.5]], "relaxed_in": "r²SCAN", "starting_structure": "a calculated one from the Alexandria database"}, "values": {"electron_mass_mₑ": 1.8, "electron_density_of_states_mass_mₑ": 11, "effective_density_of_conduction_states_at_300_K_per_cm3": 9.2e+20, "conduction_bottom_at": "near k = (0.61, 0, 0)", "distance_to_the_next_conduction_band_of_its_spin_eV": 0.0, "hole_mass_mₑ": 0.45, "hole_density_of_states_mass_mₑ": 0.85, "effective_density_of_valence_states_at_300_K_per_cm3": 2e+19, "valence_top_at": "Γ", "distance_to_the_next_valence_band_of_its_spin_eV": 0.0}, "ground_state": {"method": "r²SCAN", "program": "dft", "energy_above_hull_meV_per_atom": 275, "magnetic_order": "antiferromagnetic"}, "notes_on_the_results": {"notes": ["Three bands of one spin meet at the valence top, to within 5 meV.", "HSE06 puts the conduction bottom at X, so the electrons' masses may differ from these.", "The real crystal may be a metal, without these band edges."]}, "run_times": {"this_property": ["r²SCAN single point with band energies, 7 runs (4 atoms, 9×9×9 k-mesh, spin-polarised): from 9 s (bands at 1 k-point) to 27 s (bands at 320 k-points) on 4 vCPUs (AMD EPYC), summing to 2.3 min.", "BoltzTraP2, band interpolation and Boltzmann transport (4 atoms, 10 bands, 561 irreducible k-points): 54 s on 4 vCPUs (AMD EPYC).", "Together these used 13 vCPU-minutes."]}}